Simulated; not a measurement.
{"material": "amorphous SiO₂/largely crystalline HfO₂ with an oxide layer of 50% Ho and 50% Tl", "family": "dipole layers between amorphous silica and largely crystalline hafnia", "design": {"dopant": "Ho", "codopant": "Tl", "share": 50}, "added_cations_1e14_per_cm2": {"Ho": 3.63, "Tl": 3.63}, "method": "Learned potentials made this structure. NEP89 quenched the two films, and PET-MAD relaxed them, and then, with every mass set to 25 u, melted the middle of the stack at 5000 K, held it at 3200 K for 4.5 ps, cooled it to 1400 K in 9 ps and then to 100 K, and relaxed it. r²SCAN in our DFT code at 500 eV (PAW, Γ point, dipole correction) then relaxed it for up to 12 steps, towards 0.12 eV/Å. Atoms tagged 0 stayed where the potentials put them, and those tagged 2 moved as one body. The undoped stacks' and crystalline oxides' values were calculated beforehand in our DFT code, with the same PAW files. A threshold shift is the vacuum step of a blank, which is the same stack with a layer of HfO₂, less this stack's. The learned potential is poor for open 4f shells, so it melted Y in place of Ho, and only the DFT relaxation tells the two apart. There Ho is trivalent, with its 4f electrons held in the core, so their levels are left out of the gap.", "check_against_measurements": "This method missed its check: for six elements, differences between mean shifts were 0.32 V off, where 0.25 was allowed and predicting no change gives 0.44. That supports a large change's direction, and not its size. The other quantities are unchecked. No measured shift was compared for Ho. No measured shift was compared for Tl.", "limits": "There is no silicon channel, gate metal or fixed charge, and the layer was put at the interface by hand. The potentials have no explicit long-range electrostatics. PET-MAD's energies favour large dipoles more than r²SCAN's do, so it probably exaggerates differences between layers. The slab's free faces can set its gap. The melt's height is fixed by an assumed volume for each oxide, which the added thickness mostly repeats.", "note": "This is one small glass. Its step scatters from glass to glass by 0.6 to 1.2 V, depending on the layer, so only the mean of many is a prediction. A state's shares are as our DFT code divides it among the atoms, and another division would give other shares.", "caution": "Some of these results are doubtful; see the notes after them.", "zero_of_the_shifts": "The blank only adds HfO₂ to HfO₂, which should shift nothing, yet its vacuum step lies 0.26 ± 0.05 V from that of the stack with no layer, for an unknown cause. So the zero of these shifts is unsure by about that much, and those from the blank were mostly more negative than the measured ones.", "threshold_shift_of_all_cells_V": {"mean": -0.807, "standard_error": 0.076, "cells": 126, "mean_from_the_stack_with_no_layer": -0.536}, "r2SCAN": {"vacuum_step_hafnia_less_silica_eV": -0.694, "slab_gap_eV": 3.873, "highest_filled_state_shares": {"O": 0.65, "Si": 0.02, "Hf": 0.01, "Ho": 0.02, "Tl": 0.3}, "lowest_empty_state_shares": {"O": 0.4, "Si": 0.01, "Hf": 0.25, "Ho": 0.02, "Tl": 0.32}, "threshold_shift_V": -1.309, "largest_force_left_eV_per_angstrom": 1.032, "dopants": {"Ho": {"effective_coordination_number": 4.96, "oxygen_bond_angstrom": 2.23, "share_of_its_oxygens_on_Si": 0.38, "share_of_its_oxygens_on_Hf": 0.62}, "Tl": {"effective_coordination_number": 5.37, "oxygen_bond_angstrom": 2.851, "share_of_its_oxygens_on_Si": 0.64, "share_of_its_oxygens_on_Hf": 0.36}}, "Si_O_Si_bridges": 44, "oxygens_on_one_Si": 8, "O_O_bonds": 0}, "structure_from_the_learned_potentials": {"cell_angstrom": [10.5, 10.5, 30.0], "elements": "O O Si O Si Si Si O O O O Si O O O O O O O Si O Si O Si O Si Si O O Si O Si O O O O O Si O O Si O Si Si O O Si O O O O Si Si O O O Si O Si O O O O O O O O Si O Si Si O Hf O O Hf O Hf O O Hf O Hf O O O O O Hf Hf O O Hf O O O O Hf O O Hf O O O O O O O Hf Hf O O O O Hf O Hf O Hf Hf O O Hf Hf Hf O O Hf O O Hf O Hf O O O O Hf O Hf O O O O O O O O Ho Tl Tl Tl Ho O Ho O Ho O O Tl", "tags": "0111000110110110100101010110110110111100010001011111101100011000100111012211111112222121122112112121121111221221212222211222112122222111221121211111111111111111", "positions_angstrom": [[1.367, 3.552, 9.313], [9.941, 2.589, 10.88], [6.789, 4.924, 9.88], [3.263, 5.931, 11.893], [2.68, 0.043, 7.518], [1.785, 3.06, 7.816], [7.221, 2.867, 6.201], [5.096, 9.07, 13.609], [9.121, 8.71, 11.162], [1.906, 1.447, 7.749], [5.254, 6.193, 13.635], [3.903, 8.973, 12.586], [5.672, 4.278, 8.905], [7.034, 6.0, 15.634], [4.291, 3.846, 13.154], [3.459, 10.0, 8.864], [4.871, 7.136, 16.197], [0.466, 3.497, 6.891], [2.461, 7.602, 8.843], [4.067, 3.353, 14.782], [6.526, 1.433, 5.8], [0.263, 1.957, 14.49], [8.234, 2.994, 7.554], [7.662, 9.452, 10.866], [9.153, 5.465, 6.824], [4.669, 5.29, 12.41], [8.149, 1.187, 13.127], [6.089, 9.77, 7.034], [9.652, 1.04, 13.725], [5.471, 5.957, 15.241], [8.081, 5.749, 9.142], [0.217, 8.834, 11.126], [1.884, 1.581, 11.028], [5.876, 3.805, 6.414], [3.36, 0.025, 12.447], [0.976, 7.426, 11.431], [5.817, 5.329, 11.207], [1.024, 2.918, 10.744], [10.291, 7.312, 8.137], [7.688, 7.738, 7.612], [4.943, 3.433, 7.725], [1.64, 1.433, 13.718], [8.811, 6.591, 7.944], [9.366, 3.856, 6.671], [3.839, 0.305, 6.37], [3.838, 8.479, 11.014], [5.399, 0.698, 6.766], [1.088, 5.942, 13.506], [9.453, 4.848, 12.168], [2.67, 3.478, 15.622], [0.467, 1.728, 16.032], [0.356, 4.602, 13.001], [8.765, 3.498, 11.541], [5.242, 8.067, 8.824], [7.63, 3.685, 10.443], [1.382, 3.958, 11.92], [3.756, 8.474, 9.395], [8.5, 3.417, 5.282], [6.584, 8.789, 8.201], [6.597, 8.461, 11.429], [0.02, 3.553, 14.176], [1.533, 9.385, 7.221], [3.312, 3.668, 7.514], [7.314, 9.8, 9.25], [7.842, 0.374, 11.721], [0.505, 9.265, 9.614], [5.182, 1.82, 7.957], [1.872, 0.616, 12.336], [7.994, 2.759, 12.731], [2.041, 6.83, 12.514], [1.046, 8.33, 8.4], [0.774, 9.953, 12.146], [8.454, 9.632, 23.184], [4.956, 0.567, 24.711], [5.035, 4.425, 15.58], [1.328, 0.096, 19.14], [1.442, 9.092, 20.926], [7.054, 7.397, 17.104], [5.044, 9.45, 20.989], [6.064, 7.003, 18.816], [10.295, 2.747, 20.542], [10.201, 5.5, 22.902], [1.45, 4.38, 23.188], [3.204, 0.244, 22.899], [3.202, 5.491, 22.893], [7.127, 0.95, 14.282], [10.204, 0.249, 22.891], [4.982, 6.857, 21.07], [9.02, 5.456, 19.369], [6.704, 6.967, 24.284], [1.452, 0.566, 24.712], [8.31, 6.924, 20.648], [5.156, 0.154, 19.042], [1.449, 3.008, 24.662], [4.601, 0.032, 17.121], [8.419, 1.664, 20.876], [4.949, 3.009, 24.666], [4.869, 5.478, 19.555], [3.202, 2.965, 22.706], [7.346, 9.061, 16.175], [6.703, 2.869, 20.473], [8.451, 5.819, 24.718], [6.818, 9.423, 19.019], [1.718, 6.376, 16.792], [1.445, 3.988, 21.06], [1.492, 1.433, 20.766], [10.202, 8.222, 22.705], [6.703, 8.22, 22.701], [6.646, 8.036, 20.582], [10.204, 6.97, 24.29], [4.953, 5.818, 24.707], [6.68, 4.384, 19.12], [10.204, 2.973, 22.704], [10.038, 9.336, 19.025], [3.204, 6.964, 24.281], [3.203, 8.217, 22.697], [10.204, 1.716, 24.286], [6.705, 0.248, 22.894], [6.704, 1.714, 24.289], [3.037, 2.808, 20.416], [10.128, 1.31, 19.005], [8.454, 0.566, 24.712], [1.453, 9.631, 23.183], [3.203, 1.714, 24.29], [10.085, 8.092, 20.604], [4.927, 4.109, 21.073], [8.452, 8.261, 24.657], [3.383, 8.208, 20.625], [4.952, 8.259, 24.655], [8.455, 3.008, 24.66], [4.952, 4.376, 23.187], [6.704, 5.495, 22.896], [8.453, 4.383, 23.189], [3.301, 9.63, 19.204], [10.259, 3.95, 18.813], [8.392, 9.437, 21.075], [1.455, 8.26, 24.656], [4.954, 9.63, 23.183], [8.569, 4.144, 20.992], [8.456, 0.256, 19.469], [1.455, 5.818, 24.713], [6.884, 1.483, 18.836], [6.698, 2.969, 22.709], [3.301, 6.9, 19.136], [8.692, 6.551, 17.736], [3.382, 4.221, 18.912], [4.46, 1.801, 14.961], [2.725, 8.058, 13.314], [1.663, 4.444, 17.5], [5.293, 1.678, 11.257], [7.554, 3.337, 16.665], [10.122, 8.87, 16.009], [5.76, 10.254, 15.254], [0.193, 6.455, 19.802], [2.972, 7.94, 17.238], [2.468, 1.787, 18.474], [2.667, 1.226, 16.382], [4.832, 1.711, 20.301], [1.693, 9.839, 17.183], [7.756, 7.439, 13.24]]}, "structure_after_r2SCAN": {"cell_angstrom": [10.5, 10.5, 30.0], "elements": "O O Si O Si Si Si O O O O Si O O O O O O O Si O Si O Si O Si Si O O Si O Si O O O O O Si O O Si O Si Si O O Si O O O O Si Si O O O Si O Si O O O O O O O O Si O Si Si O Hf O O Hf O Hf O O Hf O Hf O O O O O Hf Hf O O Hf O O O O Hf O O Hf O O O O O O O Hf Hf O O O O Hf O Hf O Hf Hf O O Hf Hf Hf O O Hf O O Hf O Hf O O O O Hf O Hf O O O O O O O O Ho Tl Tl Tl Ho O Ho O Ho O O Tl", "tags": "0111000110110110100101010110110110111100010001011111101100011000100111012211111112222121122112112121121111221221212222211222112122222111221121211111111111111111", "positions_angstrom": [[1.367, 3.552, 9.313], [9.912, 2.582, 10.76], [6.785, 4.915, 9.87], [3.212, 5.836, 11.782], [2.68, 0.043, 7.518], [1.785, 3.06, 7.816], [7.221, 2.867, 6.201], [4.865, 8.87, 13.72], [9.026, 8.567, 11.008], [1.906, 1.447, 7.749], [5.198, 6.107, 13.532], [3.789, 8.861, 12.571], [5.672, 4.278, 8.905], [7.296, 5.798, 15.224], [4.277, 3.771, 13.082], [3.459, 10.0, 8.864], [5.246, 6.919, 16.096], [0.466, 3.497, 6.891], [2.461, 7.602, 8.843], [4.108, 3.262, 14.731], [6.526, 1.433, 5.8], [0.279, 1.86, 14.51], [8.234, 2.994, 7.554], [7.717, 9.587, 10.841], [9.153, 5.465, 6.824], [4.62, 5.208, 12.318], [8.247, 1.18, 12.962], [6.089, 9.77, 7.034], [9.529, 0.982, 13.928], [5.687, 5.753, 15.05], [8.081, 5.749, 9.142], [0.124, 8.723, 11.074], [1.762, 1.412, 10.908], [5.876, 3.805, 6.414], [3.231, -0.113, 12.393], [0.873, 7.298, 11.344], [5.796, 5.375, 11.144], [1.005, 2.819, 10.697], [10.291, 7.312, 8.137], [7.688, 7.738, 7.612], [4.943, 3.433, 7.725], [1.545, 1.356, 13.586], [8.811, 6.591, 7.944], [9.366, 3.856, 6.671], [3.839, 0.305, 6.37], [3.85, 8.383, 11.001], [5.399, 0.698, 6.766], [1.096, 5.819, 13.457], [9.534, 4.813, 12.099], [2.773, 3.429, 15.616], [0.646, 1.585, 15.998], [0.377, 4.461, 12.992], [8.794, 3.487, 11.498], [5.242, 8.067, 8.824], [7.601, 3.691, 10.478], [1.404, 3.769, 11.938], [3.756, 8.474, 9.395], [8.5, 3.417, 5.282], [6.584, 8.789, 8.201], [6.541, 8.962, 11.627], [-0.005, 3.454, 14.186], [1.533, 9.385, 7.221], [3.312, 3.668, 7.514], [7.314, 9.8, 9.25], [8.296, 0.476, 11.504], [0.505, 9.265, 9.614], [5.182, 1.82, 7.957], [1.749, 0.49, 12.248], [8.125, 2.798, 12.779], [1.97, 6.702, 12.403], [1.046, 8.33, 8.4], [0.632, 9.821, 12.149], [8.696, 8.966, 22.759], [5.198, -0.098, 24.286], [5.249, 4.244, 15.447], [1.567, -0.517, 18.828], [1.682, 8.417, 20.508], [7.322, 7.164, 16.828], [5.286, 8.769, 20.543], [6.421, 6.306, 18.466], [10.521, 2.156, 20.125], [10.444, 4.834, 22.478], [1.692, 3.715, 22.763], [3.446, -0.422, 22.474], [3.444, 4.826, 22.468], [6.897, 0.758, 13.669], [10.446, -0.416, 22.466], [5.201, 6.189, 20.629], [9.045, 4.8, 18.916], [6.946, 6.302, 23.86], [1.694, -0.1, 24.287], [8.588, 6.257, 20.289], [5.354, -0.428, 18.721], [1.692, 2.343, 24.237], [4.722, -0.459, 16.829], [8.666, 1.003, 20.455], [5.191, 2.344, 24.241], [5.165, 4.816, 19.109], [3.444, 2.3, 22.281], [7.516, 8.797, 15.782], [6.973, 2.203, 20.082], [8.693, 5.154, 24.293], [7.049, 8.723, 18.523], [1.952, 6.407, 16.4], [1.692, 3.396, 20.609], [1.678, 0.822, 20.44], [10.445, 7.557, 22.28], [6.945, 7.555, 22.276], [6.898, 7.375, 20.178], [10.446, 6.304, 23.865], [5.195, 5.153, 24.282], [7.013, 3.734, 18.704], [10.446, 2.308, 22.279], [10.283, 8.694, 18.624], [3.446, 6.299, 23.856], [3.445, 7.552, 22.272], [10.447, 1.051, 23.861], [6.947, -0.417, 22.469], [6.946, 1.049, 23.864], [3.303, 2.165, 20.062], [10.387, 0.697, 18.622], [8.696, -0.099, 24.287], [1.695, 8.966, 22.758], [3.446, 1.049, 23.865], [10.335, 7.406, 20.154], [5.228, 3.479, 20.646], [8.695, 7.596, 24.233], [3.612, 7.48, 20.201], [5.194, 7.594, 24.23], [8.697, 2.342, 24.235], [5.195, 3.711, 22.762], [6.946, 4.83, 22.471], [8.696, 3.718, 22.765], [3.529, 8.915, 18.814], [10.406, 3.417, 18.45], [8.619, 8.778, 20.621], [1.698, 7.594, 24.231], [5.197, 8.965, 22.758], [8.781, 3.494, 20.598], [8.712, -0.383, 19.036], [1.697, 5.153, 24.288], [7.093, 0.804, 18.461], [6.94, 2.304, 22.284], [3.494, 6.219, 18.622], [8.881, 6.073, 17.356], [3.646, 3.587, 18.569], [4.496, 1.696, 14.843], [2.576, 7.947, 13.219], [1.837, 4.733, 17.741], [5.288, 1.444, 11.719], [7.827, 3.263, 16.012], [10.571, 7.984, 15.661], [5.945, 10.036, 15.067], [0.43, 5.804, 19.226], [3.366, 7.844, 16.842], [2.932, 1.058, 18.352], [2.769, 1.065, 16.215], [5.125, 1.058, 20.04], [1.914, 9.544, 16.816], [7.804, 7.404, 13.134]]}, "notes_on_the_results": {"known_limit": "Where our DFT code holds a lanthanide's 4f shell in the core, it uses pslibrary's PAW files with an added f projector. That projector was set by agreement with VASP, so a repeat in VASP isn't wholly independent. "}, "run_times": ["melt and quench of 2 cells with the learned potential PET-MAD, 64 runs (160 atoms): 2,707 to 10,926 s each on 4 vCPUs (AMD EPYC, Intel Xeon).", "r²SCAN relaxation in our DFT code, 126 runs (160 atoms): 123 to 1,698 s each on 16 vCPUs (AMD EPYC, Intel Xeon).", "HSE06 single point in our DFT code, 4 runs (160 atoms): 469 to 783 s each on 16 vCPUs (AMD EPYC, Intel Xeon)."]}